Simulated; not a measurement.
{"material": "amorphous SiO₂/largely crystalline HfO₂ with an oxide layer of 50% Ca and 50% Po", "family": "dipole layers between amorphous silica and largely crystalline hafnia", "design": {"dopant": "Ca", "codopant": "Po", "share": 50}, "added_cations_1e14_per_cm2": {"Ca": 3.63, "Po": 3.63}, "method": "Learned potentials made this structure. NEP89 quenched the two films, and PET-MAD relaxed them, and then, with every mass set to 25 u, melted the middle of the stack at 5000 K, held it at 3200 K for 4.5 ps, cooled it to 1400 K in 9 ps and then to 100 K, and relaxed it. r²SCAN at 500 eV (PAW, Γ point, dipole correction) then relaxed it for up to 12 steps, towards 0.12 eV/Å. Atoms tagged 0 stayed where the potentials put them, and those tagged 2 moved as one body. The undoped stacks' and crystalline oxides' values were calculated beforehand in the DFT code, with the same PAW files. A threshold shift is the vacuum step of a blank, which is the same stack with a layer of HfO₂, less this stack's.", "check_against_measurements": "This method missed its check: for six elements, differences between mean shifts were 0.32 V off, where 0.25 was allowed and predicting no change gives 0.44. That supports a large change's direction, and not its size. The other quantities are unchecked. No measured shift was compared for Ca. No measured shift was compared for Po.", "limits": "There is no silicon channel, gate metal or fixed charge, and the layer was put at the interface by hand. The potentials have no explicit long-range electrostatics. PET-MAD's energies favour large dipoles more than r²SCAN's do, so it probably exaggerates differences between layers. The slab's free faces can set its gap. The melt's height is fixed by an assumed volume for each oxide, which the added thickness mostly repeats.", "note": "This is one small glass. Its step scatters from glass to glass by 0.6 to 1.2 V, depending on the layer, so only the mean of many is a prediction. A state's shares are as the DFT code divides it among the atoms, and another division would give other shares.", "zero_of_the_shifts": "The blank only adds HfO₂ to HfO₂, which should shift nothing, yet its vacuum step lies 0.26 ± 0.05 V from that of the stack with no layer, for an unknown cause. So the zero of these shifts is unsure by about that much, and those from the blank were mostly more negative than the measured ones.", "threshold_shift_of_all_cells_V": {"mean": -0.968, "standard_error": 0.074, "cells": 127, "mean_from_the_stack_with_no_layer": -0.707}, "r2SCAN": {"vacuum_step_hafnia_less_silica_eV": -1.134, "slab_gap_eV": 3.156, "highest_filled_state_shares": {"Si": 0.0, "O": 0.94, "Hf": 0.05, "Po": 0.0, "Ca": 0.0}, "lowest_empty_state_shares": {"Si": 0.02, "O": 0.51, "Hf": 0.01, "Po": 0.46, "Ca": 0.01}, "threshold_shift_V": -0.888, "largest_force_left_eV_per_angstrom": 0.068, "dopants": {"Ca": {"effective_coordination_number": 5.05, "oxygen_bond_angstrom": 2.352, "share_of_its_oxygens_on_Si": 0.57, "share_of_its_oxygens_on_Hf": 0.57}, "Po": {"effective_coordination_number": 3.96, "oxygen_bond_angstrom": 2.106, "share_of_its_oxygens_on_Si": 0.6, "share_of_its_oxygens_on_Hf": 0.2}}, "Si_O_Si_bridges": 38, "oxygens_on_one_Si": 20, "O_O_bonds": 0}, "structure_from_the_learned_potentials": {"cell_angstrom": [10.5, 10.5, 29.0], "elements": "Si O Si O Si O Si Si O O O Si O Si O O O Si O O O O Si O Si O O O O Si O O O O O O Si Si Si Si Si O O O O O Si O O O O O O O O O Si O O O Si Si O O O Si O Si O O Si Si O O Hf Hf O O Hf O Hf O O O O Hf Hf O Hf O Hf O O Hf O O O O O Hf O Hf O O O O Hf O O O O Hf O O Hf O O Hf Hf O O Hf O Hf Hf O Hf O O O Hf O O O Hf O O O O O O Hf Hf O O Po Po O Po O O O O O O O Ca Ca O O Ca O Po Ca", "tags": "01010000111111011111110110011001001011101000011110000010000101001101001012122112212112211222111221112121111122121111221112221212122122122212122211111111111111111111", "positions_angstrom": [[3.743, 9.258, 7.178], [2.889, 3.799, 9.75], [0.996, 9.025, 6.336], [8.39, 9.595, 12.792], [5.669, 6.847, 7.344], [3.729, 0.395, 7.391], [1.188, 6.043, 6.017], [9.689, 3.949, 5.785], [8.836, 0.368, 10.442], [2.968, 7.156, 12.854], [9.477, 6.586, 18.212], [8.722, 1.456, 9.249], [1.204, 7.77, 10.282], [1.527, 3.901, 10.604], [6.398, 7.084, 8.769], [3.579, 0.732, 15.172], [5.812, 5.13, 14.712], [3.838, 8.156, 17.165], [0.357, 4.675, 9.807], [9.037, 2.043, 14.4], [0.04, 0.998, 16.723], [5.253, 3.179, 10.958], [3.985, 4.706, 6.138], [7.396, 3.25, 12.291], [4.588, 4.054, 14.626], [5.349, 4.508, 5.212], [6.988, 3.467, 7.046], [8.692, 2.938, 9.994], [1.557, 0.391, 12.524], [10.188, 5.199, 8.451], [9.614, 4.097, 7.412], [6.134, 7.892, 12.042], [8.946, 6.193, 8.735], [3.477, 3.138, 6.376], [1.876, 4.817, 11.877], [4.702, 2.614, 8.458], [7.196, 5.328, 15.629], [10.071, 10.043, 16.17], [4.085, 2.723, 9.94], [4.295, 1.884, 7.074], [8.286, 4.021, 11.168], [2.595, 9.152, 6.028], [4.532, 5.652, 7.388], [8.241, 4.316, 5.08], [0.747, 9.041, 7.947], [3.481, 1.416, 10.715], [2.298, 5.734, 13.153], [8.287, 7.792, 10.539], [3.3, 4.806, 14.016], [8.18, 1.117, 6.042], [0.695, 7.567, 5.669], [9.844, 1.242, 8.051], [0.072, 10.287, 5.848], [0.232, 5.026, 5.199], [1.621, 10.362, 9.922], [2.716, 5.594, 5.613], [6.854, 4.629, 5.894], [5.634, 1.477, 6.261], [7.288, 1.22, 8.452], [9.49, 4.678, 12.02], [9.772, 1.103, 6.4], [5.958, 2.55, 12.26], [5.046, 8.304, 6.841], [3.22, 8.6, 8.571], [7.386, 5.227, 10.512], [7.665, 6.563, 9.641], [6.85, 6.189, 6.404], [1.703, 8.857, 9.256], [0.929, 5.877, 7.628], [10.278, 2.436, 5.601], [1.946, 0.941, 11.045], [7.044, 1.832, 6.956], [7.42, 8.476, 18.85], [3.091, 3.06, 21.907], [4.26, 1.626, 16.895], [1.842, 6.552, 23.494], [5.946, 4.806, 23.918], [9.444, 3.004, 18.28], [2.992, 10.06, 19.807], [0.696, 4.803, 23.92], [1.843, 3.054, 23.494], [4.308, 1.116, 20.356], [8.341, 3.054, 21.908], [8.452, 9.953, 16.459], [1.514, 3.38, 18.757], [9.754, 8.302, 22.39], [7.093, 3.054, 23.494], [0.094, 4.601, 16.277], [3.208, 2.769, 19.787], [0.698, 8.303, 23.914], [4.505, 8.306, 22.389], [5.62, 10.056, 22.104], [3.904, 4.856, 20.149], [8.217, 6.564, 19.744], [5.049, 9.252, 17.368], [0.698, 1.305, 23.917], [8.34, 6.557, 21.907], [9.544, 1.46, 20.325], [7.092, 4.85, 19.524], [6.892, 8.716, 16.811], [3.139, 4.808, 23.866], [8.422, 10.122, 19.761], [0.368, 6.551, 22.104], [10.167, 10.062, 18.813], [4.303, 8.395, 20.3], [1.682, 8.406, 20.239], [5.32, 0.362, 14.299], [6.038, 1.121, 16.051], [0.371, 3.055, 22.104], [3.089, 10.054, 21.906], [0.362, 8.733, 16.651], [9.755, 4.802, 22.391], [1.476, 6.238, 18.714], [9.57, 4.837, 20.2], [0.508, 1.519, 18.68], [9.478, 8.174, 20.305], [8.39, 1.308, 23.865], [1.842, 10.053, 23.491], [0.468, 8.112, 18.625], [1.705, 1.152, 20.266], [2.74, 0.986, 18.096], [9.756, 1.305, 22.39], [5.947, 1.304, 23.919], [7.091, 6.555, 23.493], [8.123, 3.042, 19.791], [3.14, 8.304, 23.864], [3.135, 6.803, 19.779], [3.139, 1.306, 23.859], [6.962, 6.768, 16.381], [8.387, 4.806, 23.862], [4.505, 4.806, 22.39], [7.402, 1.255, 19.057], [8.39, 8.305, 23.866], [8.339, 10.056, 21.908], [0.107, 4.797, 18.253], [5.619, 3.055, 22.105], [3.09, 6.555, 21.907], [5.948, 8.307, 23.917], [7.264, 4.109, 16.638], [0.366, 10.054, 22.104], [6.124, 0.945, 12.431], [4.507, 1.304, 22.388], [7.093, 10.055, 23.495], [5.619, 6.557, 22.103], [4.701, 2.816, 18.474], [7.171, 9.479, 11.176], [4.938, 7.664, 13.718], [8.44, 5.481, 14.566], [10.101, 4.346, 14.318], [10.407, 10.025, 14.523], [1.071, 2.368, 10.943], [5.089, 2.826, 13.634], [4.234, 6.768, 17.963], [2.607, 8.726, 18.073], [6.225, 9.111, 14.855], [0.81, 6.06, 13.792], [8.114, 1.929, 16.565], [2.202, 9.512, 14.374], [4.189, 3.472, 16.047], [4.197, 9.474, 13.269], [10.309, 6.866, 11.567], [3.508, 7.974, 15.598], [9.75, 0.745, 12.978], [5.371, 4.818, 18.005]]}, "structure_after_r2SCAN": {"cell_angstrom": [10.5, 10.5, 29.0], "elements": "Si O Si O Si O Si Si O O O Si O Si O O O Si O O O O Si O Si O O O O Si O O O O O O Si Si Si Si Si O O O O O Si O O O O O O O O O Si O O O Si Si O O O Si O Si O O Si Si O O Hf Hf O O Hf O Hf O O O O Hf Hf O Hf O Hf O O Hf O O O O O Hf O Hf O O O O Hf O O O O Hf O O Hf O O Hf Hf O O Hf O Hf Hf O Hf O O O Hf O O O Hf O O O O O O Hf Hf O O Po Po O Po O O O O O O O Ca Ca O O Ca O Po Ca", "tags": "01010000111111011111110110011001001011101000011110000010000101001101001012122112212112211222111221112121111122121111221112221212122122122212122211111111111111111111", "positions_angstrom": [[3.743, 9.258, 7.178], [2.881, 3.797, 9.749], [0.996, 9.025, 6.336], [8.34, 9.581, 12.761], [5.669, 6.847, 7.344], [3.729, 0.395, 7.391], [1.188, 6.043, 6.017], [9.689, 3.949, 5.785], [8.837, 0.39, 10.443], [2.987, 7.06, 12.78], [9.524, 6.482, 18.168], [8.724, 1.461, 9.249], [1.205, 7.723, 10.251], [1.504, 3.866, 10.585], [6.398, 7.084, 8.769], [3.566, 0.715, 15.148], [5.778, 5.096, 14.635], [3.829, 8.079, 17.133], [0.353, 4.662, 9.795], [9.082, 2.066, 14.36], [0.058, 0.906, 16.669], [5.239, 3.156, 10.949], [3.985, 4.706, 6.138], [7.389, 3.203, 12.264], [4.561, 4.007, 14.599], [5.349, 4.508, 5.212], [6.988, 3.467, 7.046], [8.68, 2.955, 9.957], [1.511, 0.412, 12.528], [10.188, 5.199, 8.451], [9.614, 4.097, 7.412], [6.066, 7.951, 12.002], [8.946, 6.193, 8.735], [3.477, 3.138, 6.376], [1.817, 4.742, 11.891], [4.702, 2.614, 8.458], [7.16, 5.29, 15.565], [10.049, 9.957, 16.137], [4.067, 2.713, 9.935], [4.295, 1.884, 7.074], [8.255, 4.012, 11.143], [2.595, 9.152, 6.028], [4.532, 5.652, 7.388], [8.241, 4.316, 5.08], [0.747, 9.041, 7.947], [3.453, 1.409, 10.702], [2.272, 5.683, 13.14], [8.276, 7.759, 10.559], [3.246, 4.729, 14.01], [8.18, 1.117, 6.042], [0.695, 7.567, 5.669], [9.844, 1.242, 8.051], [0.072, 10.287, 5.848], [0.232, 5.026, 5.199], [1.614, 10.323, 9.94], [2.716, 5.594, 5.613], [6.854, 4.629, 5.894], [5.634, 1.477, 6.261], [7.288, 1.22, 8.452], [9.447, 4.68, 11.988], [9.772, 1.103, 6.4], [5.948, 2.508, 12.24], [5.046, 8.304, 6.841], [3.22, 8.6, 8.571], [7.337, 5.206, 10.486], [7.658, 6.547, 9.64], [6.85, 6.189, 6.404], [1.702, 8.835, 9.254], [0.929, 5.877, 7.628], [10.278, 2.436, 5.601], [1.92, 0.925, 11.043], [7.044, 1.832, 6.956], [7.47, 8.392, 18.79], [3.171, 2.953, 21.872], [4.281, 1.571, 16.88], [1.922, 6.444, 23.459], [6.026, 4.699, 23.882], [9.486, 2.918, 18.235], [3.05, 9.963, 19.777], [0.776, 4.695, 23.885], [1.923, 2.947, 23.459], [4.363, 1.016, 20.304], [8.421, 2.946, 21.873], [8.432, 9.897, 16.414], [1.556, 3.285, 18.73], [9.834, 8.195, 22.354], [7.173, 2.947, 23.459], [0.102, 4.513, 16.23], [3.246, 2.677, 19.767], [0.778, 8.195, 23.879], [4.585, 8.199, 22.354], [5.7, 9.948, 22.069], [3.951, 4.754, 20.106], [8.291, 6.452, 19.72], [5.038, 9.183, 17.349], [0.778, 1.197, 23.882], [8.42, 6.45, 21.872], [9.606, 1.352, 20.281], [7.161, 4.748, 19.484], [6.88, 8.654, 16.788], [3.219, 4.7, 23.831], [8.47, 10.025, 19.733], [0.448, 6.443, 22.069], [10.187, 9.965, 18.748], [4.348, 8.287, 20.245], [1.729, 8.303, 20.193], [5.291, 0.319, 14.264], [6.041, 1.061, 16.002], [0.451, 2.947, 22.068], [3.169, 9.946, 21.871], [0.348, 8.641, 16.582], [9.835, 4.695, 22.356], [1.522, 6.146, 18.669], [9.637, 4.743, 20.156], [0.554, 1.42, 18.636], [9.533, 8.078, 20.259], [8.47, 1.2, 23.83], [1.922, 9.945, 23.456], [0.505, 8.02, 18.574], [1.751, 1.045, 20.223], [2.768, 0.902, 18.053], [9.836, 1.198, 22.355], [6.027, 1.197, 23.884], [7.171, 6.448, 23.458], [8.19, 2.94, 19.772], [3.22, 8.197, 23.829], [3.161, 6.699, 19.765], [3.219, 1.199, 23.824], [6.9, 6.716, 16.332], [8.467, 4.698, 23.827], [4.585, 4.698, 22.355], [7.461, 1.173, 19.019], [8.47, 8.198, 23.831], [8.419, 9.949, 21.873], [0.161, 4.704, 18.215], [5.699, 2.948, 22.07], [3.17, 6.448, 21.872], [6.028, 8.2, 23.882], [7.243, 4.053, 16.552], [0.446, 9.946, 22.069], [6.109, 0.9, 12.39], [4.587, 1.197, 22.353], [7.173, 9.948, 23.46], [5.699, 6.449, 22.068], [4.733, 2.747, 18.44], [7.162, 9.442, 11.141], [4.888, 7.653, 13.684], [8.424, 5.468, 14.537], [10.069, 4.328, 14.298], [10.356, 9.965, 14.478], [1.032, 2.336, 10.892], [5.066, 2.783, 13.604], [4.222, 6.689, 17.914], [2.59, 8.674, 18.004], [6.175, 9.064, 14.829], [0.797, 6.037, 13.778], [8.129, 1.886, 16.536], [2.176, 9.525, 14.44], [4.196, 3.421, 16.025], [4.121, 9.453, 13.258], [10.314, 6.812, 11.554], [3.503, 7.914, 15.56], [9.717, 0.702, 12.971], [5.407, 4.753, 18.003]]}, "run_times": ["melt and quench of 2 cells with the learned potential PET-MAD, 64 runs (164 atoms): 1,978 to 8,835 s each on 4 vCPUs (AMD EPYC, Intel Xeon).", "r²SCAN relaxation, 127 runs (164 atoms): 495 to 2,556 s each on 16 vCPUs (AMD EPYC, Intel Xeon).", "HSE06 single point, 4 runs (164 atoms): 1,406 to 2,789 s each on 16 vCPUs (Intel Xeon)."]}